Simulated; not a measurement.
{"formula": "ZrRhPt", "space_group": "P6_3/mmc", "property": "plasma frequency and Fermi velocity", "method": {"name": "r²SCAN", "program": "The DFT code and BoltzTraP2 26.3.1", "known_error": "In our tests on 28 metals, its plasma frequencies missed the measured ones by 13% in the median and were mostly too high, most of all in the magnets Fe and FeSn, at 1.7 and 2.6 times the measured."}, "notes": ["BoltzTraP2 interpolated the bands from 1105 irreducible k-points. The sums over the Fermi surface are at 300 K, without spin–orbit coupling. The plasma frequency is Drude's, unscreened. All electrons are taken to have one mean free path λ, which isn't calculated. Correlations that make electrons heavier are left out."], "structure": {"cell": {"a": 4.549, "c": 5.529}, "sites": [["Zr", "2c", "1/3", "2/3", 0.25], ["Rh", "2d", "1/3", "2/3", 0.75], ["Pt", "2a", 0, 0, 0]], "relaxed_in": "r²SCAN", "starting_structure": "a calculated one from the Alexandria database"}, "values": {"plasma_frequency_eV": 3.87, "rms_fermi_velocity_1e5_m_per_s": 4.18, "resistivity_times_mean_free_path_1e-16_ohm_m2": 14.5, "lowest_plasma_frequency_eV": 3.62, "highest_plasma_frequency_eV": 4.32, "resistivity_times_mean_free_path_along_best_axis_1e-16_ohm_m2": 10.1, "resistivity_times_mean_free_path_along_worst_axis_1e-16_ohm_m2": 18.5}, "ground_state": {"method": "r²SCAN", "program": "dft", "energy_above_hull_meV_per_atom": 54, "magnetic_order": "none"}, "notes_on_the_results": {"notes": ["The plasma frequency is 3.62 eV in the ab plane and 4.32 along c, with a root mean square of 3.87. On their own k-mesh, these sums have 0.54 states per eV and atom at the Fermi level.", "The resistivity times λ is 18.5 × 10⁻¹⁶ Ω m² in the ab plane and 10.1 along c, with a harmonic mean of 14.5."]}, "run_times": {"this_property": ["r²SCAN single point with band energies, 5 runs (6 atoms, 567 k-points): from 11 s (bands at 70 k-points) to 24 s (bands at 320 k-points) on 4 vCPUs (AMD EPYC), summing to 93 s.", "r²SCAN single point with band energies, 2 runs (6 atoms, 567 k-points): 5 s (bands at 396 k-points) and 9 s (bands at 1,105 k-points) on 16 vCPUs (Intel Xeon).", "BoltzTraP2, band interpolation and Boltzmann transport, 4 runs (6 atoms, 4 bands): from 4 s (70 irreducible k-points) to 12 s (1,105 irreducible k-points) on 4 vCPUs (AMD EPYC), summing to 27 s.", "Together these used 12 vCPU-minutes."]}}